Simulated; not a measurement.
{"material": "amorphous SiO₂/largely crystalline HfO₂ with an oxide layer of 75% Y and 25% Sr", "family": "dipole layers between amorphous silica and largely crystalline hafnia", "design": {"dopant": "Sr", "codopant": "Y", "share": 75}, "added_cations_1e14_per_cm2": {"Sr": 1.81, "Y": 5.44}, "method": "Learned potentials made this structure. NEP89 quenched the two films, and PET-MAD relaxed them, and then, with every mass set to 25 u, melted the middle of the stack at 5000 K, held it at 3200 K for 4.5 ps, cooled it to 1400 K in 9 ps and then to 100 K, and relaxed it. r²SCAN at 500 eV (PAW, Γ point, dipole correction) then relaxed it for up to 12 steps, towards 0.12 eV/Å. Atoms tagged 0 stayed where the potentials put them, and those tagged 2 moved as one body. The undoped stacks' and crystalline oxides' values were calculated beforehand in the DFT code, with the same PAW files. A threshold shift is the vacuum step of a blank, which is the same stack with a layer of HfO₂, less this stack's.", "check_against_measurements": "This method missed its check: for six elements, differences between mean shifts were 0.32 V off, where 0.25 was allowed and predicting no change gives 0.44. That supports a large change's direction, and not its size. The other quantities are unchecked. Measured with Sr alone, in other stacks: the most negative of five caps of unknown dose (Kirsch et al., Applied Physics Letters, 2008), whose shifts were 0.25 to 0.6 V in size (Sivasubramani et al., VLSI Symposium 2007). Measured with Y alone, in other stacks: −0.14 V for 0.1 nm of its oxide, and −0.22 V for 0.7 nm (Zheng et al., IEEE Transactions on Electron Devices, 2022).", "limits": "There is no silicon channel, gate metal or fixed charge, and the layer was put at the interface by hand. The potentials have no explicit long-range electrostatics. PET-MAD's energies favour large dipoles more than r²SCAN's do, so it probably exaggerates differences between layers. The slab's free faces can set its gap. The melt's height is fixed by an assumed volume for each oxide, which the added thickness mostly repeats.", "note": "This is one small glass. Its step scatters from glass to glass by 0.6 to 1.2 V, depending on the layer, so only the mean of many is a prediction. A state's shares are as the DFT code divides it among the atoms, and another division would give other shares.", "zero_of_the_shifts": "The blank only adds HfO₂ to HfO₂, which should shift nothing, yet its vacuum step lies 0.26 ± 0.05 V from that of the stack with no layer, for an unknown cause. So the zero of these shifts is unsure by about that much, and those from the blank were mostly more negative than the measured ones.", "threshold_shift_of_all_cells_V": {"mean": -0.587, "standard_error": 0.08, "cells": 128, "mean_from_the_stack_with_no_layer": -0.322}, "r2SCAN": {"vacuum_step_hafnia_less_silica_eV": -2.28, "slab_gap_eV": 2.959, "highest_filled_state_shares": {"O": 0.95, "Si": 0.04, "Hf": 0.0, "Sr": 0.01, "Y": 0.0}, "lowest_empty_state_shares": {"O": 0.47, "Si": 0.01, "Hf": 0.36, "Sr": 0.01, "Y": 0.15}, "threshold_shift_V": 0.426, "largest_force_left_eV_per_angstrom": 0.118, "dopants": {"Sr": {"effective_coordination_number": 5.16, "oxygen_bond_angstrom": 2.507, "share_of_its_oxygens_on_Si": 0.9, "share_of_its_oxygens_on_Hf": 0.1}, "Y": {"effective_coordination_number": 5.62, "oxygen_bond_angstrom": 2.276, "share_of_its_oxygens_on_Si": 0.38, "share_of_its_oxygens_on_Hf": 0.65}}, "Si_O_Si_bridges": 42, "oxygens_on_one_Si": 12, "O_O_bonds": 0}, "structure_from_the_learned_potentials": {"cell_angstrom": [10.5, 10.5, 29.0], "elements": "O O O O O O O O O O Si O O Si O Si O Si Si Si O O Si O Si Si O O O O O O O O O Si Si Si Si O O O O Si Si Si Si O O O O O O Si O Si Si Si O Si Si O O O Si O O O O O O O Hf O O Hf O O O Hf Hf O Hf O Hf Hf Hf Hf O Hf O O Hf O O O Hf Hf Hf O O O O O O O O O O O O Hf Hf O Hf Hf O O O Hf O O Hf O O O O O Hf O O O O O O Hf O O Hf O O O O Hf O O Sr Y Y O Y O O Y Y Y O Sr O O O O O", "tags": "0000001010011001100101110011100000010111111100110101001010111010101111111112112222111122112121221122222111122212112212111111212121221221221122221111111111111111111", "positions_angstrom": [[5.554, 1.892, 6.134], [6.562, 4.452, 5.625], [10.26, 9.547, 7.571], [0.335, 1.472, 8.69], [4.855, 10.169, 7.498], [3.696, 0.195, 5.157], [8.86, 2.529, 11.618], [0.95, 10.071, 5.244], [0.906, 9.749, 13.382], [6.982, 8.707, 7.599], [5.445, 3.518, 6.428], [0.418, 8.153, 15.468], [5.012, 9.706, 12.342], [2.313, 3.588, 6.061], [0.058, 5.784, 7.837], [4.815, 6.629, 9.727], [1.874, 10.268, 15.737], [0.138, 5.9, 6.222], [1.889, 1.726, 8.293], [9.262, 8.18, 15.132], [4.656, 7.613, 8.403], [9.196, 6.662, 9.896], [1.618, 9.038, 14.682], [6.81, 1.043, 11.893], [2.177, 0.62, 5.618], [10.296, 10.442, 8.9], [6.656, 6.201, 13.789], [4.088, 1.712, 11.852], [5.229, 1.144, 14.144], [8.821, 9.131, 5.54], [3.919, 3.954, 5.97], [5.776, 3.847, 8.018], [0.394, 7.495, 5.872], [2.238, 0.575, 7.226], [6.264, 9.827, 5.358], [5.97, 8.86, 11.276], [7.304, 8.705, 5.986], [2.658, 2.119, 11.168], [10.398, 5.765, 9.464], [3.046, 5.879, 12.419], [8.722, 0.421, 9.725], [7.658, 3.777, 9.848], [3.609, 5.603, 9.825], [2.526, 5.315, 11.013], [7.601, 5.665, 6.068], [6.919, 4.729, 8.822], [8.372, 1.013, 11.183], [9.127, 7.225, 13.774], [7.612, 5.646, 7.69], [6.182, 5.816, 9.755], [9.173, 5.46, 5.621], [9.362, 0.267, 12.298], [2.057, 3.175, 7.609], [10.387, 9.056, 6.028], [0.53, 9.649, 10.031], [5.102, 0.3, 6.014], [8.206, 5.845, 13.523], [5.566, 8.991, 8.364], [1.221, 6.106, 10.426], [0.318, 0.734, 12.944], [5.242, 0.814, 12.554], [7.103, 7.134, 5.531], [7.399, 8.609, 11.824], [1.957, 2.213, 5.195], [8.847, 3.994, 10.924], [1.336, 4.87, 5.711], [4.956, 7.522, 11.133], [8.603, 5.061, 12.161], [2.378, 3.702, 11.176], [10.159, 4.22, 10.037], [2.771, 1.612, 9.642], [5.829, 9.57, 9.829], [4.96, 2.902, 18.418], [3.313, 9.268, 18.111], [8.389, 4.331, 19.805], [1.369, 7.188, 22.31], [6.536, 6.77, 18.124], [6.724, 4.166, 17.876], [8.369, 5.822, 23.786], [10.119, 4.523, 23.415], [4.872, 1.939, 22.313], [4.872, 5.819, 23.782], [10.107, 5.486, 19.683], [8.327, 1.621, 20.115], [1.348, 2.85, 18.538], [8.343, 8.113, 18.39], [6.617, 9.772, 23.412], [6.622, 4.526, 23.413], [10.184, 4.058, 17.949], [6.626, 0.249, 19.714], [6.618, 8.299, 22.02], [1.292, 4.352, 19.973], [1.368, 1.937, 22.314], [1.455, 6.871, 20.099], [1.368, 8.628, 23.835], [8.367, 0.57, 23.79], [4.904, 8.179, 18.604], [10.087, 0.119, 19.781], [10.117, 9.773, 23.413], [3.12, 3.048, 22.029], [10.12, 3.049, 22.027], [8.366, 8.628, 23.832], [4.873, 3.379, 23.839], [6.56, 9.301, 18.156], [1.354, 9.639, 19.78], [4.816, 6.889, 20.168], [4.871, 1.653, 20.144], [4.866, 0.57, 23.785], [10.119, 8.299, 22.023], [3.119, 8.3, 22.023], [10.447, 1.69, 14.216], [8.369, 7.187, 22.308], [3.058, 5.506, 19.775], [10.011, 6.827, 18.237], [4.868, 7.187, 22.308], [3.12, 4.523, 23.415], [1.512, 1.639, 20.157], [1.37, 5.818, 23.783], [8.358, 9.556, 19.926], [6.676, 5.458, 19.7], [8.915, 9.759, 15.071], [1.672, 5.059, 15.543], [3.334, 5.109, 16.457], [8.301, 7.505, 16.271], [8.37, 3.38, 23.84], [8.284, 6.893, 20.124], [10.116, 5.77, 21.827], [10.173, 1.524, 18.364], [8.369, 1.936, 22.315], [4.896, 9.593, 20.068], [1.369, 3.377, 23.843], [3.112, 0.521, 21.828], [4.945, 4.374, 19.829], [3.119, 5.772, 21.829], [10.115, 0.521, 21.83], [3.157, 0.192, 19.695], [4.869, 8.627, 23.836], [6.616, 0.521, 21.829], [8.368, 2.795, 18.328], [3.253, 6.6, 17.987], [1.366, 0.568, 23.787], [6.621, 5.771, 21.825], [6.622, 3.05, 22.026], [3.118, 9.774, 23.413], [1.416, 2.361, 16.487], [3.355, 1.481, 18.079], [7.749, 1.291, 14.335], [10.315, 0.576, 16.324], [10.416, 3.797, 15.569], [9.937, 9.448, 17.924], [4.438, 7.032, 13.438], [8.767, 2.307, 16.349], [4.736, 6.17, 15.564], [3.373, 1.442, 15.838], [6.821, 5.727, 16.095], [1.35, 8.114, 18.18], [3.03, 4.064, 18.261], [9.776, 8.264, 11.437], [2.934, 8.24, 14.377], [4.44, 3.324, 16.349], [6.586, 1.623, 18.181], [8.576, 4.869, 14.81], [1.44, 1.446, 12.028]]}, "structure_after_r2SCAN": {"cell_angstrom": [10.5, 10.5, 29.0], "elements": "O O O O O O O O O O Si O O Si O Si O Si Si Si O O Si O Si Si O O O O O O O O O Si Si Si Si O O O O Si Si Si Si O O O O O O Si O Si Si Si O Si Si O O O Si O O O O O O O Hf O O Hf O O O Hf Hf O Hf O Hf Hf Hf Hf O Hf O O Hf O O O Hf Hf Hf O O O O O O O O O O O O Hf Hf O Hf Hf O O O Hf O O Hf O O O O O Hf O O O O O O Hf O O Hf O O O O Hf O O Sr Y Y O Y O O Y Y Y O Sr O O O O O", "tags": "0000001010011001100101110011100000010111111100110101001010111010101111111112112222111122112121221122222111122212112212111111212121221221221122221111111111111111111", "positions_angstrom": [[5.554, 1.892, 6.134], [6.562, 4.452, 5.625], [10.26, 9.547, 7.571], [0.335, 1.472, 8.69], [4.855, 10.169, 7.498], [3.696, 0.195, 5.157], [9.069, 2.364, 11.399], [0.95, 10.071, 5.244], [1.031, 9.411, 13.138], [6.982, 8.707, 7.599], [5.445, 3.518, 6.428], [0.712, 7.793, 15.217], [4.81, 9.866, 12.087], [2.313, 3.588, 6.061], [0.058, 5.784, 7.837], [4.767, 6.587, 9.677], [2.179, 9.9, 15.424], [0.138, 5.9, 6.222], [1.889, 1.726, 8.293], [9.55, 7.796, 14.961], [4.656, 7.613, 8.403], [9.15, 6.433, 9.912], [1.873, 8.684, 14.369], [6.908, 0.99, 11.789], [2.177, 0.62, 5.618], [10.296, 10.442, 8.9], [6.938, 5.748, 13.669], [4.228, 1.912, 11.784], [5.38, 1.022, 14.008], [8.821, 9.131, 5.54], [3.919, 3.954, 5.97], [5.776, 3.847, 8.018], [0.394, 7.495, 5.872], [2.238, 0.575, 7.226], [6.264, 9.827, 5.358], [5.8, 8.832, 11.3], [7.304, 8.705, 5.986], [2.748, 2.057, 11.083], [10.433, 5.667, 9.436], [3.224, 5.57, 12.321], [8.706, 0.301, 9.62], [7.684, 3.737, 9.803], [3.571, 5.535, 9.705], [2.54, 5.186, 10.926], [7.601, 5.665, 6.068], [6.919, 4.729, 8.822], [8.447, 0.915, 11.083], [9.348, 6.923, 13.573], [7.612, 5.646, 7.69], [6.151, 5.787, 9.779], [9.173, 5.46, 5.621], [9.414, 0.109, 12.199], [2.057, 3.175, 7.609], [10.387, 9.056, 6.028], [0.485, 9.651, 10.075], [5.102, 0.3, 6.014], [8.504, 5.494, 13.41], [5.566, 8.991, 8.364], [1.211, 6.016, 10.452], [0.482, 0.425, 12.74], [5.316, 0.87, 12.393], [7.103, 7.134, 5.531], [7.099, 8.49, 12.113], [1.957, 2.213, 5.195], [8.994, 3.831, 10.737], [1.336, 4.87, 5.711], [4.827, 7.489, 11.086], [8.91, 4.789, 12.047], [2.266, 3.585, 11.039], [10.26, 4.069, 9.801], [2.86, 1.532, 9.57], [5.956, 9.482, 9.83], [5.32, 2.399, 18.196], [3.678, 8.772, 17.873], [8.748, 3.811, 19.621], [1.741, 6.626, 22.085], [6.894, 6.268, 17.922], [7.089, 3.665, 17.69], [8.741, 5.261, 23.561], [10.491, 3.961, 23.19], [5.244, 1.377, 22.088], [5.244, 5.258, 23.557], [10.467, 4.97, 19.457], [8.691, 1.084, 19.899], [1.691, 2.357, 18.328], [8.716, 7.607, 18.183], [6.989, 9.21, 23.187], [6.994, 3.965, 23.188], [10.527, 3.568, 17.769], [6.988, -0.277, 19.484], [6.99, 7.738, 21.795], [1.647, 3.83, 19.779], [1.74, 1.376, 22.089], [1.812, 6.347, 19.885], [1.74, 8.066, 23.61], [8.739, 0.008, 23.564], [5.261, 7.67, 18.384], [10.453, -0.402, 19.544], [10.489, 9.212, 23.188], [3.492, 2.487, 21.804], [10.492, 2.488, 21.802], [8.738, 8.067, 23.607], [5.245, 2.818, 23.614], [6.921, 8.795, 17.936], [1.724, 9.119, 19.549], [5.188, 6.363, 19.948], [5.233, 1.117, 19.918], [5.238, 0.008, 23.56], [10.491, 7.737, 21.798], [3.491, 7.739, 21.798], [10.661, 1.317, 14.072], [8.741, 6.626, 22.083], [3.412, 4.99, 19.562], [10.382, 6.328, 18.018], [5.24, 6.626, 22.083], [3.492, 3.961, 23.19], [1.886, 1.111, 19.928], [1.742, 5.257, 23.558], [8.723, 9.032, 19.717], [7.036, 4.939, 19.484], [9.153, 9.356, 14.937], [1.99, 4.621, 15.389], [3.659, 4.635, 16.277], [8.636, 7.06, 16.094], [8.742, 2.818, 23.614], [8.654, 6.362, 19.906], [10.488, 5.209, 21.602], [10.529, 1.029, 18.151], [8.741, 1.375, 22.09], [5.255, 9.064, 19.846], [1.741, 2.815, 23.618], [3.484, -0.04, 21.603], [5.301, 3.85, 19.613], [3.491, 5.21, 21.604], [10.487, -0.041, 21.605], [3.524, -0.319, 19.451], [5.241, 8.066, 23.611], [6.988, -0.04, 21.604], [8.723, 2.3, 18.137], [3.597, 6.108, 17.8], [1.738, 0.007, 23.562], [6.993, 5.21, 21.6], [6.994, 2.488, 21.801], [3.49, 9.213, 23.188], [1.735, 1.931, 16.277], [3.714, 0.989, 17.842], [7.879, 0.77, 14.265], [10.636, 0.14, 16.091], [10.72, 3.355, 15.353], [10.298, 8.954, 17.709], [4.729, 6.595, 13.3], [9.081, 1.865, 16.165], [5.027, 5.768, 15.424], [3.663, 1.048, 15.594], [7.11, 5.242, 15.917], [1.711, 7.614, 17.95], [3.373, 3.562, 18.066], [9.535, 8.188, 11.3], [3.2, 7.902, 14.059], [4.816, 2.906, 16.165], [6.945, 1.111, 17.963], [8.928, 4.538, 14.687], [1.642, 1.211, 11.94]]}, "run_times": ["melt and quench of 2 cells with the learned potential PET-MAD, 64 runs (163 atoms): 2,223 to 6,086 s each on 4 vCPUs (AMD EPYC, Intel Xeon).", "r²SCAN relaxation, 128 runs (163 atoms): 107 to 1,267 s each on 16 vCPUs (AMD EPYC, Intel Xeon).", "HSE06 single point, 4 runs (163 atoms): 440 to 743 s each on 16 vCPUs (AMD EPYC)."]}